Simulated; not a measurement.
{"material": "amorphous Si₇₅Na₁₄Ti₁₁ oxide", "family": "silicate glasses and oxynitrides", "design": {"base": "Si", "second": "Ti", "second_percent": 11, "third": "Na", "third_percent": 14, "fourth": null, "fourth_percent": 0, "nitrogen": 0}, "nominal_atomic_percent": {"Na": 5.02, "O": 64.16, "Si": 26.88, "Ti": 3.94}, "method": "One cell of this glass, which learned potentials quenched from the melt and DFT then relaxed. One cell's values scatter about the glass's. Springs kept the hot anions from pairing. So fast a quench leaves more disorder than a real glass has, and the composition may really crystallise or unmix. VASP then calculated the cells in r²SCAN+rVV10 at one k-point, without spin. A cell counts as relaxed if no force is over 0.15 eV/Å. A learned potential proposes how the ions follow a strain or a field, and directions in which it slides are pinned. That can leave one cell's modulus a fifth too high. The moduli are Voigt's averages, an upper bound. Neighbours are counted within 1.32 times the cation's usual distance to its three nearest anions, and their means are over the cations. The mean bond length averages each kind of bond's median. The formation energy is from the elements' crystals and molecules, whose runs had their own cutoff and k-meshes, with no correction. The electrons' responses are plain r²SCAN's. The spectrum is of independent electrons on a finer mesh, with the empty bands raised by HSE06's shift. Tauc's line is fitted where α is 30,000 to 100,000 per cm, and no gap is given where it ends well below the cells' lowest transitions. The index is at 633 nm, from ε∞ in a finite field, with that spectrum's dispersion.", "check_against_measurements": {"summary": "Against measurements on dense films and bulk glasses of oxides and oxynitrides, this method's mean error, and its root-mean-square error in a change, were: density 1% low and 5% (45 cases); Young's modulus 18% low and 21% (29 cases); index 1% high and 3% (34 cases); dielectric constant κ 3% low and 37% (76 cases); Tauc gap 13% low and 23% (31 cases, and 1 with no value). Over amorphous materials of all sorts, they were 1% high and 2% for 50 bond lengths, and 1% high and 13% for 53 coordination numbers. No formation energy or thermal conductivity was compared.", "properties": {"density": {"bar": "met", "least_change_taken_as_resolved": "12%"}, "Young's modulus": {"bar": "missed, with an error in a change of 21% (23% among films), against a bar of 11% and 64% for predicting no change", "least_change_taken_as_resolved": "26%"}, "refractive index": {"bar": "missed, with an error in a change of 4.1% among films, against a bar of 3.5% and 19% for predicting no change", "least_change_taken_as_resolved": "7%"}, "dielectric constant κ": {"bar": "missed, with an error in a change of 37% (45% among films), against a bar of 15% and 90% for predicting no change", "least_change_taken_as_resolved": "57%"}, "Tauc gap": {"bar": "missed, with an error in a change of 23%, against a bar of 9% and 39% for predicting no change", "least_change_taken_as_resolved": "26%"}, "mean bond length": {"bar": "missed, with an error in a change of 2.7% among films, against a bar of 2% and 22% for predicting no change", "least_change_taken_as_resolved": "4%"}, "mean coordination number": {"bar": "missed, with an error in a change of 13% (15% among films), against a bar of 10% and 69% for predicting no change", "least_change_taken_as_resolved": "17%"}}}, "atoms_in_the_cell": {"Na": 4, "O": 64, "Si": 27, "Ti": 4}, "density_g_per_cm3": 2.402, "youngs_modulus_gpa": 59.663, "mean_coordination": 4.143, "mean_bond_length_angstrom": 1.753, "formation_energy_ev_per_atom": -2.952, "bulk_modulus_gpa": 34.753, "shear_modulus_gpa": 24.575, "failures": [], "structure_from_the_learned_potential": {"cubic_cell_side_angstrom": 11.296, "positions_angstrom": {"Na": [[8.098, 1.37, 4.074], [3.508, 9.099, 4.789], [10.343, 9.42, 2.28], [2.178, 1.863, 4.712]], "O": [[6.354, 1.391, 8.446], [3.686, 5.026, 3.092], [0.165, 0.215, 3.933], [3.971, 8.448, 9.102], [5.209, 10.1, 7.399], [10.512, 2.505, 3.144], [3.124, 11.13, 0.948], [1.345, 1.576, 2.032], [6.15, 0.466, 2.707], [5.234, 6.728, 1.765], [10.62, 4.369, 6.646], [4.577, 4.183, 10.486], [10.801, 7.548, 3.558], [1.449, 1.633, 8.203], [10.262, 0.421, 1.555], [3.836, 9.024, 2.543], [4.083, 5.512, 8.196], [8.15, 2.895, 7.074], [10.16, 1.176, 6.729], [1.751, 5.177, 6.396], [5.66, 4.036, 1.502], [5.734, 3.719, 7.523], [3.876, 1.843, 9.157], [11.242, 6.989, 6.02], [4.095, 4.609, 5.65], [5.449, 10.332, 4.767], [1.216, 9.557, 1.976], [8.427, 10.47, 3.232], [8.917, 1.905, 11.174], [10.133, 4.983, 3.896], [0.012, 4.598, 1.627], [5.499, 7.782, 4.09], [3.084, 8.656, 0.212], [2.828, 10.654, 8.309], [6.27, 5.189, 3.684], [6.073, 6.12, 6.467], [5.611, 1.397, 5.218], [7.782, 11.02, 0.759], [9.02, 10.405, 8.125], [7.538, 3.511, 9.533], [1.387, 8.057, 9.596], [10.078, 3.026, 9.15], [9.274, 4.52, 11.22], [7.883, 0.02, 6.018], [3.531, 0.589, 3.669], [10.268, 10.101, 5.809], [6.397, 9.152, 1.949], [2.262, 3.892, 9.362], [8.357, 6.895, 4.318], [2.033, 6.843, 4.325], [1.155, 9.139, 4.893], [1.794, 1.607, 10.778], [1.379, 0.014, 6.215], [10.18, 8.374, 9.356], [9.899, 10.745, 10.547], [11.016, 6.483, 11.013], [0.262, 10.524, 8.523], [3.027, 6.259, 10.4], [3.598, 2.494, 1.09], [0.065, 6.094, 8.442], [5.728, 1.91, 11.018], [9.36, 6.366, 1.801], [4.99, 10.868, 9.839], [1.304, 3.919, 3.955]], "Si": [[5.23, 8.191, 2.505], [2.885, 7.85, 10.169], [2.333, 2.274, 9.414], [0.661, 7.6, 4.696], [0.012, 7.222, 9.597], [4.968, 5.011, 6.936], [7.216, 10.546, 2.243], [2.686, 9.616, 1.474], [4.898, 3.151, 0.396], [10.261, 5.498, 0.746], [11.227, 1.124, 2.614], [5.251, 1.152, 9.67], [9.177, 0.388, 0.34], [11.2, 4.003, 3.153], [9.313, 11.073, 6.684], [9.6, 6.445, 3.418], [6.941, 2.913, 8.145], [4.255, 9.976, 8.684], [0.317, 5.654, 6.893], [10.18, 9.979, 9.171], [0.391, 10.529, 5.182], [5.051, 0.444, 3.924], [2.506, 1.308, 0.937], [8.947, 3.251, 10.303], [3.49, 4.956, 9.588], [5.15, 5.243, 2.477], [1.461, 0.04, 7.846]], "Ti": [[9.934, 2.883, 7.367], [6.077, 11.21, 6.21], [2.615, 5.115, 4.647], [6.618, 6.544, 4.772]]}}, "structure_relaxed_by_dft": {"cubic_cell_side_angstrom": 11.261, "positions_angstrom": {"Na": [[8.122, 1.348, 4.088], [3.494, 8.934, 4.843], [10.237, 9.373, 2.268], [2.066, 1.873, 4.868]], "O": [[6.353, 1.374, 8.409], [3.67, 4.988, 3.059], [0.168, 0.249, 3.989], [4.022, 8.413, 9.2], [5.209, 10.033, 7.412], [10.461, 2.479, 3.147], [3.136, 11.119, 0.97], [1.321, 1.597, 2.009], [6.139, 0.532, 2.76], [5.181, 6.741, 1.76], [10.587, 4.288, 6.494], [4.654, 4.18, 10.41], [10.812, 7.488, 3.474], [1.496, 1.621, 8.158], [10.19, 0.411, 1.592], [3.727, 8.987, 2.546], [4.086, 5.552, 8.169], [8.113, 2.853, 6.987], [10.113, 1.118, 6.631], [1.759, 5.122, 6.373], [5.677, 4.06, 1.494], [5.715, 3.728, 7.505], [3.904, 1.826, 9.146], [11.201, 6.922, 5.949], [4.125, 4.641, 5.623], [5.252, 10.391, 4.766], [1.136, 9.729, 2.052], [8.354, 10.379, 3.243], [8.933, 1.859, 11.065], [10.055, 4.958, 3.851], [0.02, 4.573, 1.61], [5.452, 7.794, 4.088], [2.814, 8.644, 0.23], [2.842, 10.582, 8.356], [6.258, 5.232, 3.678], [6.106, 6.141, 6.462], [5.631, 1.445, 5.279], [7.708, 11.039, 0.784], [8.997, 10.383, 8.124], [7.545, 3.494, 9.461], [1.428, 7.896, 9.39], [10.074, 2.991, 9.036], [9.287, 4.478, 11.133], [7.83, 11.172, 5.974], [3.522, 0.918, 3.62], [10.244, 9.986, 5.808], [6.272, 9.194, 1.93], [2.303, 3.89, 9.339], [8.345, 6.949, 4.252], [2.069, 6.807, 4.303], [1.164, 9.082, 4.857], [1.796, 1.596, 10.739], [1.395, 11.199, 6.24], [10.17, 8.312, 9.278], [9.831, 10.6, 10.587], [11.027, 6.443, 10.943], [0.268, 10.517, 8.578], [3.071, 6.227, 10.447], [3.601, 2.531, 1.035], [11.227, 5.981, 8.359], [5.773, 1.914, 11.001], [9.321, 6.343, 1.738], [5.031, 10.828, 9.858], [1.273, 3.91, 3.95]], "Si": [[5.149, 8.2, 2.504], [2.851, 7.8, 10.16], [2.359, 2.271, 9.386], [0.677, 7.546, 4.644], [0.011, 7.132, 9.49], [4.983, 5.04, 6.918], [7.141, 10.547, 2.258], [2.591, 9.644, 1.5], [4.932, 3.167, 0.381], [10.25, 5.466, 0.704], [11.201, 1.095, 2.624], [5.281, 1.146, 9.664], [9.133, 0.366, 0.358], [11.143, 3.975, 3.133], [9.268, 10.975, 6.645], [9.565, 6.427, 3.355], [6.925, 2.899, 8.084], [4.282, 9.926, 8.723], [0.296, 5.574, 6.815], [10.147, 9.923, 9.172], [0.396, 10.46, 5.183], [5.002, 0.592, 3.946], [2.512, 1.336, 0.947], [8.961, 3.214, 10.209], [3.528, 4.961, 9.566], [5.137, 5.25, 2.47], [1.485, 0.012, 7.87]], "Ti": [[9.898, 2.83, 7.261], [6.024, 11.168, 6.209], [2.624, 5.07, 4.622], [6.621, 6.585, 4.76]]}}, "run_times": ["melt and quench on the learned potential PET-MAD-S 1.6 (with VASP's single points, to correct its pressure), 6 runs (99 to 102 atoms): 6,719 to 8,616 s each on 4 vCPUs (AMD EPYC).", "r²SCAN+rVV10 relaxation in VASP, 6 runs (99 to 102 atoms): 888 to 2,332 s each on 16 vCPUs (AMD EPYC, Intel Xeon).", "r²SCAN response to a field in VASP, 4 runs (99 to 102 atoms): 1,654 to 2,892 s each on 16 vCPUs (AMD EPYC).", "r²SCAN response to a field in VASP (again, by damped steps, as the Born charges had missed their sum rule), 3 runs (99 to 102 atoms): 1,359 to 2,793 s each on 16 vCPUs (AMD EPYC, Intel Xeon).", "r²SCAN+rVV10 force constants in VASP, 4 runs (99 to 102 atoms): 1,002 to 2,039 s each on 16 vCPUs (AMD EPYC, Intel Xeon).", "r²SCAN+rVV10 elastic constants in VASP, 6 runs (99 to 102 atoms): 1,692 to 3,049 s each on 16 vCPUs (AMD EPYC, Intel Xeon).", "HSE06 levels in VASP, 4 runs (99 to 102 atoms): 157 to 236 s each on 16 vCPUs (AMD EPYC, Intel Xeon).", "r²SCAN optical spectrum in VASP, 4 runs (99 to 102 atoms): 558 to 905 s each on 16 vCPUs (AMD EPYC, Intel Xeon)."]}